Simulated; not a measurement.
{"formula": "Hf3FeNi12", "space_group": "P4/mmm", "property": "magnetic ground state among collinear orders", "method": {"name": "r²SCAN", "program": "dft", "known_error": "On metals of V to Ni other than oxides and halides in our tests, it told rightly whether a magnet has a net moment or is an antiferromagnet in 82 of 96, made strong magnets' net moments 14% too large on average, and gave moments to 13 of 22 that have no magnetic order. Its competing phases and elements may have used any of our builds. Put on one zero, their energies agreed within 0.13 meV per atom in nine of ten, but about one magnetic run in fifty ended in another state."}, "notes": ["The moments are spins alone, and a site's is that within a sphere whose radius is about 0.4 of its atom's shortest bond.", "A label such as Ni2 counts that element's sites, in the structure's order.", "The values with spin–orbit coupling rest on a further run, with no atom moved and the spins started along c. All the others leave it out.", "r²SCAN puts the magnetic metals Cr, Fe and Co too low in energy beside many of their compounds, so one that has been made can seem unstable, most of all where that element is among its competing phases.", "Plain r²SCAN's moments in the antiferromagnetic metals that we tested were about right where the measured ones are large, but 1 to 2 μB too high where those are about 2 μB or less. Plain r²SCAN also gives moments, small or large, to many metals that have no magnetic order."], "caution": "Some of these results are doubtful; see the notes after them.", "structure": {"cell": {"a": 3.663, "c": 14.505}, "sites": [["Hf", "1a", 0, 0, 0], ["Hf", "2g", 0, 0, 0.2577], ["Fe", "1b", 0, 0, 0.5], ["Ni", "1c", 0.5, 0.5, 0], ["Ni", "1d", 0.5, 0.5, 0.5], ["Ni", "2h", 0.5, 0.5, 0.2551], ["Ni", "4i", 0, 0.5, 0.128], ["Ni", "4i", 0, 0.5, 0.3857]], "relaxed_in": "r²SCAN", "starting_structure": "a calculated one from the Alexandria database"}, "values": {"magnetic_order": "antiferromagnetic", "kind_of_order_is_decided_in_this_method": false, "net_moment_μB_per_formula_unit": 0.0, "site_moments_μB": {"Fe": [3.32, -3.32], "Ni2": [0.66, -0.66], "Ni5": [0.44, -0.44]}, "with_spin_orbit": {"sizes_of_spin_moments_μB": {"Fe": 3.32, "Ni": {"from": 0.0, "to": 0.68}}}, "without_it_on_the_same_k_points": {"sizes_of_spin_moments_μB": {"Fe": 3.32, "Ni": {"from": 0.0, "to": 0.68}}}, "list_of_orders": [{"order": "the ground state's order (spins opposed in none of the Fe–Ni2 pairs at 2.59 Å, none of the Fe–Fe pairs at 3.66 Å and all of the Ni5–Ni5 pairs at 11.19 Å)", "energy_meV_per_magnetic_atom": -2.1}, {"order": "parallel spins", "energy_meV_per_magnetic_atom": 0}, {"order": "spins opposed in 1/4 of the Fe–Ni2 pairs at 2.59 Å, half of the Fe–Fe pairs at 3.66 Å and none of the Ni5–Ni5 pairs at 11.19 Å (0.4 μB on only 3/5 of the Ni)", "energy_meV_per_magnetic_atom": 87}]}, "ground_state": {"method": "r²SCAN", "program": "dft", "energy_above_hull_meV_per_atom": 36}, "notes_on_the_results": {"notes": ["By their coarse meshes of k-points, the list's energies can be several meV off.", "The magnetic order is undecided, since the lowest states are too close to rank with confidence. One of them has a net moment of 5.3 μB per formula unit, and the values are for another. Spins are parallel out to 13.95 Å, and opposed in all of the Fe–Fe pairs at 14.51 Å and in all of the Ni2–Ni2 pairs at 14.51 Å. That leaves out the Ni atoms with smaller moments. The spins form alternating (001) layers, 14.5 Å apart.", "This is the lowest state found from nine collinear starts. The list's distances and energies, per magnetic atom, are from rougher runs with fewer k-points, on the structure relaxed from parallel spins. With the full k-points, and relaxed only where that promised a gain, this state lies 1.5 meV per magnetic atom below parallel spins. Relaxing this order promised next to no gain, so its structure is the one to which the parallel start relaxed. The list leaves out further states, from +108 up. The atoms that count as magnetic here are all of the Fe and 1/12 of the Ni."]}}